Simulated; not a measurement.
{"formula": "Al2MoO6", "space_group": "P4_2/mnm", "property": "point defect", "of": {"defect": "O vacancy", "site": ["O", "8j", 0.3019, 0.3019, 0.3338]}, "method": {"name": "DD-RSH-CAM supercell at one k-point, with the atoms held where r²SCAN left them after a search in PBEsol, and corrected for its size", "program": "VASP 6.6.1, with our DFT code for the band gap and the permittivities, and pydefect 0.10.1 for the correction", "known_error": "Seven anion vacancies' levels were 0.2 eV from measured ones on average."}, "notes": ["The remaining notes are on the crystal's structure and ground state.", "The gap in r²SCAN is typically 20 to 30% too narrow, by our tests."], "caution": "Some of these results are doubtful; see the notes after them.", "structure": {"cell": {"a": 4.487, "c": 8.572}, "sites": [["Al", "4e", 0, 0, 0.336], ["Mo", "2a", 0, 0, 0], ["O", "4f", 0.305, 0.305, 0], ["O", "8j", 0.3019, 0.3019, 0.3338]], "relaxed_in": "r²SCAN", "starting_structure": "a calculated one from the Alexandria database"}, "values": {"host_band_gap_eV": 3.05, "stable_charges": [2, 1, 0], "further_charges_may_be_stable": true, "transition_levels": [{"charges": "+2/+1", "above_valence_band_eV": 2.52, "below_conduction_band_eV": 0.53}, {"charges": "+1/0", "above_valence_band_eV": null, "below_conduction_band_eV": null}]}, "ground_state": {"method": "r²SCAN", "program": "our DFT code", "energy_above_hull_meV_per_atom": 60, "magnetic_order": "none"}, "notes_on_the_results": {"notes": ["Charges from +2 to 0 were calculated, in a supercell of 90 atoms whose images lie 9.7 Å apart. There, at one mean-value k-point, away from Γ, VASP relaxed six defect structures with PBEsol, and then, with r²SCAN, the best at each charge that the defect held. A relaxation stops, often at its first step in the second functional, once it is predicted to gain under 4 meV more in the first or 8 meV in the second, and that gain is counted. One that runs out of steps may have up to 50 meV left. The size correction (after Kumagai and Oba) uses a static permittivity of 25. Of two sites it is on the one that is lowest at a charge of +2, by 0.11 eV in PBEsol. Its other charges were started only there, and on another site its levels may differ.", "VASP then ran DD-RSH-CAM on two of the defect's structures and on the perfect cell, with the atoms held. Those are the states that were stable in r²SCAN or might become so, and the hybrid hasn't tested any other charge. The valence-band top is the perfect cell's highest level, moved by r²SCAN's step from its k-point to the true top, and the gap of 3.0 eV is DD-RSH-CAM's by our DFT code. DD-RSH-CAM's share of exact exchange falls from 100% at short range to 19% at long range, which is the inverse of the crystal's electronic permittivity, and is half way between at 0.3 Å. Where a band edge is made of d levels whose shell isn't full, DD-RSH-CAM's gap can be far too wide: by 1 to 3 eV in the monoxides from MnO to NiO (Liu et al., 2020, J. Phys.: Condens. Matter 32, 015502). In our tests it is 0.7 eV too wide in TiO₂, whose shell is empty, and in LiCoO₂, whose cobalt has no moment, it is 6.5 eV where HSE06 gives 4.2.", "As the Fermi level rises through the gap, the defect's charge goes from +2 to +1, then 0. (+2/+1) lies 2.52 eV above the valence-band top and 0.53 eV below the conduction-band bottom. (+1/0) isn't settled: at a charge of 0, a further electron may well be held like the one before it, but this method can't show by how much. It isn't known whether the defect can turn negative.", "Counting from the valence-band top, the study from r²SCAN's energies, in HSE06's gap of 2.2 eV, has (+2/+1) at 1.77 eV; (+1/0) not settled. That puts (+2/+1) 0.44 eV below HSE06's conduction-band bottom. That study's energy at a charge of +1 isn't plain r²SCAN's, whose self-interaction tends to spread a carrier. The trapped electron's energy is taken from its orbital, as calculated in the same structure without that carrier.", "At a charge of +2, its nearest Mo (at first 1.90 Å away) moves about 0.35 Å outwards, and its 2 nearest Al (at first 1.92 Å away) move about 0.25 Å outwards. At a charge of +1, with one unpaired electron and 85% of the atoms' spin on one Mo, its nearest Mo (at first 1.90 Å away) moves about 0.25 Å outwards, and its 2 nearest Al (at first 1.92 Å away) move about 0.25 Å outwards.", "With self-interaction taken out, the study in r²SCAN traps an electron 0.44 eV from the conduction-band bottom, at a charge of +1. Methods can differ by half an eV or more on such a carrier, even on one structure."]}, "run_times": {"this_property": ["Our DFT code, r²SCAN DFPT permittivity and Born charges with their ground state (18 atoms, 128 k-points, further k-points of its own for the field's response): 22 s on 16 vCPUs (AMD EPYC).", "Our DFT code, RPA@r²SCAN dielectric matrix at one q-point with its ground state (18 atoms, 4 k-points, 720 empty bands, 150 eV screening cutoff): 11 s on 16 vCPUs (AMD EPYC).", "Our DFT code, DD-RSH-CAM single point (18 atoms, 108 k-points): 41 s on 16 vCPUs (AMD EPYC).", "Our DFT code, r²SCAN single point (18 atoms, 75 k-points): 9 s on 4 vCPUs (AMD EPYC).", "Our DFT code, HSE06 single point (18 atoms, 108 k-points): 31 s on 16 vCPUs (AMD EPYC).", "Our DFT code, r²SCAN single point with band energies (18 atoms, 128 k-points, bands at 4 k-points): 13 s on 4 vCPUs (Intel Xeon Platinum 8375C).", "Our DFT code, r²SCAN DFPT Γ-point phonons, permittivity and Born charges with their ground state (18 atoms, 128 k-points, further k-points of its own for the field's response): 5 s on one H100 GPU.", "pydefect, finite-size charge corrections, 10 runs: 2 to 6 s each on 4 vCPUs (AMD EPYC), summing to 25 s.", "Its runs, timed or not, include those on the perfect crystal, and the semilocal search for the defect's structures."]}}